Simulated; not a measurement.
{"formula": "K(H2)(SH)", "space_group": "Pmc2_1", "property": "refractive index and optical absorption", "method": {"name": "r²SCAN+rVV10 by independent particles, moved to HSE06's gap, without excitons, local fields, phonons or spin–orbit coupling", "program": "dft", "known_error": "In our tests on 54 crystals with direct gaps over 1.2 eV, it missed the refractive index measured below the gap by 3% on average, while Abbe numbers were about a quarter too high, and absorption near the edge was often only half the measured."}, "notes": ["Local fields would lower the index and the absorption most for light polarised perpendicular to its layers. In our tests on four layered semiconductors, that index less the one within the layers was 0.2 to 0.6 too high, so a large birefringence may be half the real one, and a small one many times too small or of the wrong sign.", "The remaining notes are on the crystal's structure and ground state.", "The gap in r²SCAN+rVV10 is typically 20 to 30% too narrow, by our tests."], "values": {"refractive_index_at_long_wavelengths": 1.59, "electronic_permittivity": 2.54, "refractive_index_at_589_nm": 1.63, "refractive_index_at_589_nm_by_polarisation": {"along a": 1.58, "along b": 1.66, "along c": 1.64}, "birefringence_at_long_wavelengths": 0.072, "birefringence_at_589_nm": 0.078, "abbe_number": 26, "onset_of_direct_absorption_at_1_per_μm_eV": 5.22, "onset_above_band_gap_eV": 0.53, "onset_of_direct_absorption_at_10_per_μm_eV": 5.33, "direct_absorption_at_589_nm_per_μm": 0, "efficiency_of_an_ideal_solar_cell_0.5_μm_thick_by_direct_absorption_percent": 0.0}, "structure": {"cell": {"a": 4.407, "b": 9.395, "c": 4.668}, "sites": [["K", "2a", 0, 0.1758, 0], ["H", "2b", 0.5, 0.0398, 0.3588], ["H", "2b", 0.5, 0.3898, 0.0761], ["H", "2b", 0.5, 0.4367, 0.9464], ["S", "2b", 0.5, 0.166, 0.5]], "relaxed_in": "r²SCAN+rVV10", "starting_structure": "a calculated one from the Alexandria database"}, "ground_state": {"method": "r²SCAN+rVV10", "program": "dft", "energy_above_hull_meV_per_atom": 43, "magnetic_order": "none"}, "notes_on_the_results": {"notes": ["Every transition is moved up by 0.58 eV, which makes the least direct gap 4.94 eV, as in HSE06. The band gap in HSE06 is 4.70 eV, and without phonons nothing is absorbed between the two.", "The transition across r²SCAN+rVV10's least direct gap, at Γ, is forbidden or nearly so: its Kane energy 2|p|²/m is under 0.01 eV. The first transition at that point whose mean Kane energy is 1 eV or more lies 0.31 eV higher.", "Some polarisation reaches 1 per μm at 5.21 eV, and at 5.41 eV all of them do, a spread of 0.19 eV. By axis, it is first reached at 5.21 eV along a, 5.41 eV along b and 5.23 eV along c.", "Up to 12 eV, the mean ε₂, smoothed by 0.1 eV, has peaks of 4.2 at 6.8 eV, 3.0 at 10.4 eV and 1.9 at 11.7 eV.", "The onsets share the error of HSE06's gap. In our tests on crystals other than halides to which it gave 4 to 6 eV, HSE06 missed 14 measured band gaps by 0.4 eV on average, nearly always too narrow, and 28 edges of absorption by as much, either way."]}, "run_times": {"this_property": ["HSE06 single point with band energies (10 atoms, 24 k-points, bands at 3 k-points): 4 s on 16 vCPUs (AMD EPYC).", "r²SCAN+rVV10 single point with independent-particle optics (10 atoms, 100 k-points, 50-point k-mesh for the optics, 56 bands, k·p interpolation between the k-points): 42 s on 4 vCPUs (Intel Xeon).", "r²SCAN+rVV10 single point with independent-particle optics (10 atoms, 100 k-points, 1 k-point for the optics, 21 empty bands): 26 s on 4 vCPUs (Intel Xeon).", "Together these used 5.6 vCPU-minutes."]}}